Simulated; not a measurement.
{"formula": "Tl3VSe4", "space_group": "I-43m", "property": "self-trapping of a carrier as a small polaron", "of": {"carrier": "hole"}, "method": {"name": "r²SCAN+rVV10 supercell at one k-point, searched from several distortions in PBEsol, with the carrier's self-interaction avoided by taking its energy from an orbital of the distorted, neutral cell and its forces from a run with a twentieth of it, and corrected for the cell's size", "program": "VASP 6.6.1, with our DFT code for the permittivities, and pydefect 0.10.1 for the correction", "known_error": "In 34 cases in oxides and halides, of which only three were free holes, it agreed with measurement on whether a carrier traps itself."}, "notes": ["A starting distortion around a single atom was calculated for Se and Tl, and for no other element.", "The values leave out spin–orbit coupling.", "The remaining notes are on the crystal's structure and ground state.", "The gap in r²SCAN+rVV10 is typically 20 to 30% too narrow, by our tests."], "caution": "Some of these results are doubtful; see the notes after them.", "structure": {"cell": {"a": 7.729}, "sites": [["Tl", "6b", 0, 0.5, 0.5], ["V", "2a", 0, 0, 0], ["Se", "8c", 0.1703, 0.1703, 0.1703]], "relaxed_in": "r²SCAN+rVV10", "starting_structure": "a calculated one from the Materials Project"}, "values": {"trapping_energy_eV": 0.0}, "ground_state": {"method": "r²SCAN+rVV10", "program": "our DFT code", "energy_above_hull_meV_per_atom": 0, "magnetic_order": "none"}, "notes_on_the_results": {"notes": ["The supercell has 48 atoms, and its images lie 10.9 Å apart. In that cell, at one mean-value k-point, away from Γ, VASP relaxed four starting distortions with PBEsol, and then with r²SCAN+rVV10 the lowest that stayed localised and the likeliest that didn't. In r²SCAN+rVV10, at that k-point, the undistorted cell's highest filled orbital is 78% on Se, 12% on Tl and 10% on V, counting only what lies within spheres about the atoms.", "No self-trapped hole was found. Held on and around one Se (one with 3 Tl and 1 V neighbours), it costs 0.01 eV more than a free hole at the valence-band top, and is on the verge of spreading out. So the trapping energy is given as 0, though that cost is within this method's error. A large polaron, wider than the cell, isn't ruled out."]}, "run_times": {"this_property": ["Our DFT code, r²SCAN single point, 2 runs (8 atoms): 6 s (4×4×4 k-mesh) and 10 s (6×6×6 k-mesh) on 4 vCPUs (AMD EPYC).", "Our DFT code, r²SCAN single point with band energies, 2 runs (8 atoms, 4×4×4 k-mesh): 10 s (bands at 19 k-points) and 11 s (bands at 7 k-points) on 4 vCPUs (AMD EPYC).", "Our DFT code, r²SCAN DFPT Γ-point phonons, permittivity and Born charges with their ground state (8 atoms, 4×4×4 k-mesh, further k-points of its own for the field's response): 1.7 min on 4 vCPUs (Intel Xeon).", "pydefect, finite-size charge corrections, 3 runs: 2 s each on 4 vCPUs (AMD EPYC), summing to 6 s."]}}